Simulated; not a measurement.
{"formula": "Ba2YbAmO6", "space_group": "C2/m", "property": "Bader charges", "method": {"name": "r²SCAN, with Bader's analysis of the density", "program": "our DFT code", "known_error": "In our tests on over 100 crystals, our DFT code's and VASP's mean charges of an element differed by 0.01 e in the median, and by about 0.3 e at most, in perchlorates, where our DFT code's match a calculation with all the electrons."}, "notes": ["A Bader charge is not an oxidation state: in a salt it's usually smaller, and in an alloy it also counts how the atoms share the space.", "Our own script averages the atoms' charges, and gives any maximum of the density on a bond between two like atoms of a non-metal or metalloid to those atoms.", "The values leave out spin–orbit coupling.", "The remaining notes are on the crystal's structure and ground state.", "Nearly all the compounds of Am from which the hull is built are copies of like elements' compounds, so a missing competing phase is likelier than usual.", "r²SCAN binds trivalent Yb too weakly, by about 0.6 eV for each Yb atom beyond its usual error, and divalent YbCl₂ by 0.4, in our tests against measurement. It also puts Yb's filled 4f levels too high, which narrows the gap of a compound of divalent Yb or closes it.", "A partly filled 5f shell has several states in r²SCAN, and a calculation can end in one that is up to 0.1 eV per atom above the lowest, with another gap and another ranking of the magnetic orders. In our tests against measurement, r²SCAN bound trivalent americium too weakly, by about 0.8 eV for each Am atom, and tetravalent by 0.4. So it can make americium divalent where it really isn't.", "The ground state's moments on americium are the spins alone, without the orbital moments that spin–orbit coupling brings. In trivalent americium, the usual kind, the orbital moment cancels the spin, so americium may really have no moment.", "r²SCAN puts the filled 5f levels of americium too high and the empty ones too low, so the real gap may be much wider than r²SCAN's, as it was by 1.5 to 2 eV in our tests of three dioxides.", "With spin–orbit coupling a gap in r²SCAN is usually too narrow, so it needn't be nearer the real one than the gap without.", "r²SCAN can choose the wrong magnetic order, or give one to a crystal that really has none."], "caution": "The crystal's structure or ground state is in some doubt; see the notes after the results.", "values": {"mean_charges_e": {"Ba": 1.58, "Yb": 2.13, "Am": 2.4, "O": -1.28}, "mean_basin_volumes_Å3": {"Ba": 23.4, "Yb": 11.9, "Am": 14.1, "O": 14.3}}, "structure": {"cell": {"a": 10.504, "b": 6.073, "c": 6.104, "beta": 125.37}, "sites": [["Ba", "4i", 0.25, 0, 0.7461], ["Yb", "2a", 0, 0, 0], ["Am", "2d", 0, 0.5, 0.5], ["O", "4i", 0.2546, 0, 0.1979], ["O", "8j", 0.031, 0.2543, 0.2855]], "relaxed_in": "r²SCAN", "starting_structure": "a guess, made by putting other elements into another crystal's structure, with its cell estimated from like compounds, by learned potentials and a fit to DFT's volumes"}, "ground_state": {"method": "r²SCAN", "program": "our DFT code", "energy_above_hull_meV_per_atom": 0, "magnetic_order": "antiferromagnetic"}, "notes_on_the_results": {"notes": ["The remaining notes are on the crystal's structure and ground state.", "The crystal's relaxation began in space group P2_1/c with 20 atoms in the primitive cell, and ended within 0.03 Å of the higher symmetry of space group C2/m.", "One compound that might be among its lowest competing phases, Yb₁₅AmO₂₄ (structure by analogy, space group C2, with 40 atoms in its primitive cell), went uncalculated, so the energy above the hull may be too low."]}, "run_times": {"this_property": ["Our DFT code, r²SCAN single point with Bader charges (40 atoms, 54 k-points, spin-polarised): 8.8 min on 16 vCPUs (Intel Xeon)."]}}